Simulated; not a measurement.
{"formula": "NiMnV4O12", "space_group": "C2", "property": "relaxed structure and formation energy", "method": {"name": "r²SCAN+U (U = 2.4 eV on Ni, 1.7 eV on Mn and 1 eV on V)", "program": "dft", "known_error": "On oxides and halides with a U in our tests, it missed measured formation enthalpies by 0.03 eV per atom and volumes by 1% on average. Its competing phases and elements may have used any of our builds. Put on one zero, their energies agreed within 0.13 meV per atom in nine of ten, but about one magnetic run in fifty ended in another state."}, "notes": ["A learned potential took the relaxation's first steps, and DFT finished it. No distortion of lower symmetry was looked for, except any that an order of spins or orbitals brings, so the crystal may be unstable against one.", "The hull is built from a list of measured and predicted phases of these elements, in the same method. Most of those were relaxed by a learned potential and then loosely by DFT, which in a few left the potential's cell as it was.", "The energies of the metals with a U, and of O₂, F₂ and Cl₂, each have a shift that is fitted to measured formation enthalpies.", "A label such as V1 counts that element's sites, in the structure's order.", "The formation energy is relative to Ni's fitted energy, Mn's fitted energy, V's fitted energy and O₂'s fitted energy.", "Our list of phases has no other structure of this formula, so none was compared.", "The relaxed crystal is itself among the listed phases, one from the Materials Project.", "In our tests on oxides, the gap in r²SCAN with a U missed measured ones by 0.5 eV on average, and was about as often too wide as too narrow.", "r²SCAN+U can choose the wrong magnetic order, or give one to a crystal that really has none."], "values": {"formation_energy_eV_per_atom": -2.219, "energy_above_hull_meV_per_atom": 1, "band_gap_eV": 1.82, "gap_is_direct": false, "least_direct_gap_eV": 1.84, "density_g_per_cm3": 3.47, "volume_Å3_per_atom": 13.55, "magnetic_order": "ferromagnetic", "kind_of_order_is_decided_in_this_method": true, "net_moment_μB_per_formula_unit": 7.0, "dimensions_of_bonding": 3, "is_polar": true, "nearest_neighbours_Å": {"V–O": 1.64, "Ni–O": 2.03, "Mn–O": 2.07}, "neighbours": {"Ni": "6 O (2 at 2.03, 2 at 2.08 and 2 at 2.11 Å) [NiO₆ octahedron, angles 81 to 96°]", "Mn": "6 O (2 at 2.07, 2 at 2.15 and 2 at 2.21 Å) [MnO₆ octahedron, angles 78 to 100°]", "V1 and V2": "4 O at 1.64 to 1.77 Å [VO₄ tetrahedron]", "O1 and O2": "1 V at 1.69 Å, 1 Ni at 2.08 to 2.11 Å and 1 Mn at 2.15 to 2.21 Å", "O3 and O4": "2 V at 1.77 Å (138 to 143° apart)", "O5": "1 V at 1.65 Å and 1 Ni at 2.03 Å (V–O–Ni 150°)", "O6": "1 V at 1.64 Å and 1 Mn at 2.07 Å (V–O–Mn 147°)"}, "shortest_distances_of_other_pairs_Å": {"Ni–Mn": 3.28, "V–V": 3.3, "Ni–V": 3.33, "Mn–V": 3.35}, "lowest_mixture_of_other_formulas": [{"formula": "MnV2O6", "space_group": "C2/m", "share_of_atoms": 0.5, "formation_energy_eV_per_atom": -2.333, "structure_is_from": "the Materials Project"}, {"formula": "NiV2O6", "space_group": "P-1", "share_of_atoms": 0.5, "formation_energy_eV_per_atom": -2.107, "structure_is_from": "the Materials Project"}], "energy_above_that_mixture_meV_per_atom": 1}, "structure": {"cell": {"a": 10.02, "b": 8.99, "c": 5.796, "beta": 110.91}, "sites": [["Ni", "2a", 0, -0.001, 0], ["Mn", "2b", 0, 0.828, 0.5], ["V", "4c", 0.2011, 0.3229, 0.9902], ["V", "4c", 0.2045, 0.5039, 0.4973], ["O", "4c", 0.1155, 0.9921, 0.3778], ["O", "4c", 0.1188, 0.8334, 0.9024], ["O", "4c", 0.1359, 0.4074, 0.696], ["O", "4c", 0.143, 0.423, 0.2], ["O", "4c", 0.1433, 0.1503, 0.9696], ["O", "4c", 0.1523, 0.6783, 0.4775]], "relaxed_in": "r²SCAN+U (U = 2.4 eV on Ni, 1.7 eV on Mn and 1 eV on V)", "before_relaxation": {"source": "a calculated one from the Materials Project", "space_group": "C2", "cell": {"a": 10.147, "b": 9.143, "c": 5.864, "beta": 111.01}, "sites": [["Ni", "2a", 0, 0, 0], ["Mn", "2b", 0, 0.8283, 0.5], ["V", "4c", 0.2016, 0.3213, 0.9836], ["V", "4c", 0.2039, 0.505, 0.489], ["O", "4c", 0.1154, 0.9951, 0.3815], ["O", "4c", 0.1177, 0.8326, 0.9023], ["O", "4c", 0.1358, 0.412, 0.6929], ["O", "4c", 0.142, 0.4164, 0.1963], ["O", "4c", 0.1432, 0.1479, 0.9586], ["O", "4c", 0.1484, 0.6791, 0.4591]]}}, "notes_on_the_results": {"notes": ["Through its 6 O, Ni shares edges with 2 Mn, and corners with 6 V. Through its 6 O, Mn shares edges with 2 Ni, and corners with 6 V. Through its 4 O, V1 shares corners with 2 Ni, 1 Mn and 2 V (V–O–V 138 to 143°). Through its 4 O, V2 shares corners with 1 Ni, 2 Mn and 2 V (V–O–V 138 to 143°).", "Occupations of the d shells' natural orbitals, out of 1 for each spin, with U = 1.7 eV on Mn and 2.4 eV on Ni and 1 eV on V: Ni, majority 1.00 × 2, 0.99 × 2, 0.98 and minority 0.99 × 3, 0.13, 0.12; Mn, majority 0.99 × 3, 0.96, 0.95 and minority 0.10, 0.09, 0.03 × 3; V1, majority 0.37, 0.36, 0.33, 0.30 × 2 and minority 0.36, 0.34, 0.32, 0.28, 0.26; V2, majority 0.38, 0.36, 0.34, 0.32, 0.29 and minority 0.35, 0.34, 0.31, 0.27, 0.25.", "The band gap is indirect, from a point near k = (0.38, 0, −0.38) to a point near k = (0.77, 0.01, −0.3). Both edges of the gap belong to the majority spin. The least direct gap within one spin lies at a point near k = (0.69, 0.02, −0.34). Here k is in the reciprocal axes of the conventional cell."]}, "run_times": {"relaxation_and_ground_state": ["The learned potential PET-OMat, first guess at the structure, which DFT may not use (18 atoms): 10 s on 4 vCPUs (AMD EPYC).", "r²SCAN+U single point, 14 runs (spin-polarised): from 10 s (18 atoms, 30 k-points, light settings) to 2.4 min (18 atoms, 168 k-points) on 4 vCPUs, summing to 11 min.", "r²SCAN+U single point, 4 runs (36 atoms, spin-polarised): from 10 s (16 k-points, light settings) to 1.7 min (112 k-points) on 16 vCPUs (AMD EPYC), summing to 2.3 min.", "r²SCAN+U relaxation (18 atoms, 36 k-points, spin-polarised, 6 steps): 37 s on 4 vCPUs (AMD EPYC).", "r²SCAN+U single point with band energies, 2 runs (18 atoms, 224 k-points, spin-polarised): 1.7 min (bands at 68 k-points) and 1.8 min (bands at 91 k-points) on 4 vCPUs (AMD EPYC 9R45).", "r²SCAN+U single point with band energies (18 atoms, 224 k-points, bands at 35 k-points, spin-polarised): 34 s on 16 vCPUs (AMD EPYC).", "Together these used 1.8 vCPU-hours."]}}